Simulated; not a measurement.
{"formula": "Rb2NbSe3", "space_group": "P-1", "property": "spin–orbit splittings at the band edges", "method": {"name": "r²SCAN with spin–orbit coupling", "program": "dft", "known_error": "In our tests on 11 semiconductors with no atom heavier than tellurium, r²SCAN's split-off energies were typically 5% under the measured ones (in Carrier and Wei, arXiv:cond-mat/0403409), while its gaps are usually too narrow, and its spin splittings have had only one test against measurement (Sakano et al., arXiv:1205.3005)."}, "notes": ["The bands, and so the gap, were made self-consistent with spin–orbit coupling, with no atom moved.", "The crystal has an inversion, which with time reversal keeps every level twofold, so no band's spins are split.", "Coordinates of k are in the reciprocal axes of the conventional cell.", "The remaining notes are on the crystal's structure and ground state.", "The gap in r²SCAN+rVV10 is typically 20 to 30% too narrow, by our tests."], "values": {"r²SCAN_gap_without_the_coupling_eV": 1.22, "r²SCAN_gap_with_the_coupling_eV": 1.21, "valence_top_at": "zone-boundary point k = (0.5, 0.5, 0)", "conduction_bottom_at": "Γ", "valence_spin_splitting_meV": 0, "valence_spin_splitting_coefficient_α_eV_Å": 0, "conduction_spin_splitting_meV": 0, "conduction_spin_splitting_coefficient_α_eV_Å": 0}, "structure": {"cell": {"a": 7.255, "b": 7.736, "c": 8.817, "alpha": 73.89, "beta": 68.94, "gamma": 66.37}, "sites": [["Rb", "2i", 0.0859, 0.1925, 0.1408], ["Rb", "2i", 0.3483, 0.5578, 0.3077], ["Nb", "2i", 0.3765, 0.052, 0.6677], ["Se", "2i", 0.1544, 0.3712, 0.7196], ["Se", "2i", 0.2657, 0.9363, 0.488], ["Se", "2i", 0.3933, 0.8196, 0.9124]], "relaxed_in": "r²SCAN+rVV10", "starting_structure": "a calculated one from the Open Quantum Materials Database"}, "ground_state": {"method": "r²SCAN+rVV10", "program": "dft", "energy_above_hull_meV_per_atom": 29, "magnetic_order": "none"}, "notes_on_the_results": {"notes": ["Without the coupling, neither edge is a threefold level that lies clear of the other bands, so no split-off energy is given."]}, "run_times": {"this_property": ["r²SCAN single point (12 atoms, 36 k-points): 22 s on 4 vCPUs (Intel Xeon).", "r²SCAN single point (12 atoms, 100 k-points): 20 s on 16 vCPUs (Intel Xeon).", "r²SCAN single point with band energies, 2 runs (12 atoms, 36 k-points): 11 s (bands at 59 k-points) and 16 s (bands at 105 k-points) on 16 vCPUs.", "r²SCAN+SOC single point with band energies (12 atoms, 36 k-points, with a search for the band edges over many further k-points): 27 s on 16 vCPUs (Intel Xeon).", "Together these used 21 vCPU-minutes."]}}